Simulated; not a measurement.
{"formula": "Zn2Fe3RhO8", "space_group": "R-3m", "property": "band gap and magnetic moments under pressure", "method": {"name": "r²SCAN+U (U = 2.5 eV on Fe), from cells of slightly less and more volume with the shape and atoms relaxed, at 0 K", "program": "dft", "known_error": "In our tests of r²SCAN on nine mostly stiff crystals without moments, the gap's dE/d ln V was on average 1.0 eV from the measured one and its dE/dP 7 meV per GPa, though a soft crystal's error per GPa can be many times that, and those tests say nothing of a magnet's slopes."}, "notes": ["The remaining notes are on the crystal's structure and ground state.", "In our tests on oxides, the gap in r²SCAN with a U missed measured ones by 0.5 eV on average, and was about as often too wide as too narrow.", "r²SCAN+U can choose the wrong magnetic order, or give one to a crystal that really has none."], "caution": "Some of these results are doubtful; see the notes after them.", "structure": {"cell": {"a": 5.986, "c": 14.63}, "sites": [["Zn", "6c", 0, 0, 0.373], ["Fe", "9d", 0.5, 0, 0.5], ["Rh", "3a", 0, 0, 0], ["O", "6c", 0, 0, 0.2395], ["O", "18h", 0.155, 0.845, 0.0874]], "relaxed_in": "r²SCAN+U (U = 2.5 eV on Fe)", "starting_structure": "a guess, made by putting other elements into another crystal's structure, and relaxing or resizing it with learned potentials"}, "values": {"gap_slope_with_pressure_meV_per_GPa": -1.0, "gap_slope_with_log_volume_eV": 0.2, "least_direct_gap_slope_with_log_volume_eV": 0.22, "log_moment_slope_with_log_volume": 0.03, "hydrostatic_bulk_modulus_GPa": 189}, "ground_state": {"method": "r²SCAN+U", "program": "dft", "energy_above_hull_meV_per_atom": 0, "band_gap_eV": 1.4, "magnetic_order": "antiferromagnetic"}, "notes_on_the_results": {"notes": ["With 2% less and more volume (steps of 0.02 in ln V), and the shape and atoms relaxed, in the same magnetic order, the pressure changes by +3.95 and −3.61 GPa, which is a bulk modulus of 189 GPa. Each 1% of volume changes a by 0.33% and c by 0.34%.", "The r²SCAN+U gap changes by −5 meV when squeezed and by +3 meV when stretched, so dE/d ln V is 0.20 eV and dE/dP is −1.0 meV per GPa.", "The least direct gap changes by −5 meV when squeezed and by +3 meV when stretched, so its dE/d ln V is 0.22 eV and its dE/dP is −1.2 meV per GPa.", "The integral of the spin density's size, which is 1.06 μB per atom, changes by −0.07% when squeezed and by +0.07% when stretched, so d ln m/d ln V is 0.03.", "A slope of under 1 eV in the volume is within the method's error, so even its sign is unsure."]}, "run_times": {"this_property": ["r²SCAN+U relaxation in a fixed cell, 5 runs (28 atoms, 196 k-points, spin-polarised): from 23 s (1 step) to 45 s (4 steps) on 16 vCPUs (AMD EPYC), summing to 3.0 min.", "r²SCAN+U single point with band energies, 3 runs (28 atoms, 196 k-points, bands at 21 k-points, spin-polarised): 19 to 27 s each on 16 vCPUs (AMD EPYC), summing to 67 s.", "Together these used 66 vCPU-minutes."]}}